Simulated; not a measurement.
{"series": "Wet etching by water, with 4 further water molecules: M(OH)₂(H₂O)–AsH₂", "what_changes": "the element M", "about": "These values are gathered from the members' own records, and the series may have further members that aren't given here. A pair of members is compared in the methods that have both. The methods disagree on it if two put it in opposite orders, each by more than any stated margin, and it's otherwise too close to tell if one is within that margin. Signs are counted likewise. A percentage is null where the mean size is within the margin. Agreement between methods doesn't show that they're right.", "quantities": [{"quantity": "the free-energy barrier at 25 °C, in kJ/mol, as the largest rise from the separate reactants, their complex or an intermediate", "methods_and_checks": ["Each cluster is a free molecule, whose name gives the bond that breaks after a dash, or as atoms 1 and 2 of its SMILES, and one step's rate isn't a film's etch rate. The functionals' values are def2-TZVPD single points by PySCF 2.15.1, in SMD water unless another continuum is named, on B3LYP-D4's structures, which a learned potential proposed, and with B3LYP-D4's vibrations. Any CCSD(T) is Psi4 1.11's DLPNO, with MP2's correction to the basis limit and ωB97M-V's solvation. The separate reactants are the cluster alone, and the etchant with its waters, each at 1 mol/L but for water, which is pure. Every method's barrier is along the path whose top is the lowest found by ωB97M-V, though it may start from a minimum beside that path, and every method's highest free energy is on that same path, which needn't be the lowest by the other methods. These calculations missed their check against measurements. ωB97M-V's barriers are 13 kJ/mol (17%) off on average for molecules in water, and order 49 of 53 clearly different pairs rightly, but its differences are about as far off as the measured ones are large. Against films' etch rates it's 27 kJ/mol (30%) off for Si, Ge and their compounds, and 44 (54%) too low for metals' oxides. It orders only 24 of 35 clear pairs of films rightly, and wrongly makes nitride faster than silica in dilute HF, and Ge slower than Si in H₂O₂.", "A metal starts with at most four neighbours here, fewer than it has in many solids, and so may react far more easily than its film. Its levels include its uptake of water, which is taken to be fast, so they aren't like for like with a nonmetal's. It can take up only the case's own few waters, which it shares with any second metal, so it may still have too few."], "members": [{"member": "Ga(OH)₂(H₂O)–AsH₂", "note": "Hydrolysis.", "ωB97M-V": 81.2, "PBE0-D3(BJ)": 71.9, "r²SCAN-D4": 69.3, "LC-ωPBE-D3(BJ)": 66.6, "ωB97M-V in C-PCM": 95.8}, {"member": "In(OH)₂(H₂O)–AsH₂", "note": "Hydrolysis.", "ωB97M-V": 101.3, "PBE0-D3(BJ)": 92.8, "r²SCAN-D4": 90.6, "LC-ωPBE-D3(BJ)": 83.4, "ωB97M-V in C-PCM": 119.4}], "agreement": {"margin": 4.0, "all methods": {"on_each_member's_sign": {"agree": 2, "disagree": 0}, "on_each_pair's_order": {"agree": 1, "disagree": 0}}, "PBE0-D3(BJ) against ωB97M-V": {"on_each_member's_sign": {"agree": 2, "disagree": 0}, "on_each_pair's_order": {"agree": 1, "disagree": 0}, "mean_difference": -8.9, "mean_absolute_difference_as_percent_of_the_mean_size": 9.8, "mean_absolute_difference_in_changes_between_members_as_percent_of_their_mean_size": 4.0}, "r²SCAN-D4 against ωB97M-V": {"on_each_member's_sign": {"agree": 2, "disagree": 0}, "on_each_pair's_order": {"agree": 1, "disagree": 0}, "mean_difference": -11.3, "mean_absolute_difference_as_percent_of_the_mean_size": 12.4, "mean_absolute_difference_in_changes_between_members_as_percent_of_their_mean_size": 6.0}, "LC-ωPBE-D3(BJ) against ωB97M-V": {"on_each_member's_sign": {"agree": 2, "disagree": 0}, "on_each_pair's_order": {"agree": 1, "disagree": 0}, "mean_difference": -16.2, "mean_absolute_difference_as_percent_of_the_mean_size": 17.8, "mean_absolute_difference_in_changes_between_members_as_percent_of_their_mean_size": 16.4}, "ωB97M-V in C-PCM against ωB97M-V": {"on_each_member's_sign": {"agree": 2, "disagree": 0}, "on_each_pair's_order": {"agree": 1, "disagree": 0}, "mean_difference": 16.4, "mean_absolute_difference_as_percent_of_the_mean_size": 17.9, "mean_absolute_difference_in_changes_between_members_as_percent_of_their_mean_size": 17.4}}}, {"quantity": "the path's highest free energy above the separate reactants at 25 °C, in kJ/mol", "methods_and_checks": ["Each cluster is a free molecule, whose name gives the bond that breaks after a dash, or as atoms 1 and 2 of its SMILES, and one step's rate isn't a film's etch rate. The functionals' values are def2-TZVPD single points by PySCF 2.15.1, in SMD water unless another continuum is named, on B3LYP-D4's structures, which a learned potential proposed, and with B3LYP-D4's vibrations. Any CCSD(T) is Psi4 1.11's DLPNO, with MP2's correction to the basis limit and ωB97M-V's solvation. The separate reactants are the cluster alone, and the etchant with its waters, each at 1 mol/L but for water, which is pure. Every method's barrier is along the path whose top is the lowest found by ωB97M-V, though it may start from a minimum beside that path, and every method's highest free energy is on that same path, which needn't be the lowest by the other methods. These calculations missed their check against measurements. ωB97M-V's barriers are 13 kJ/mol (17%) off on average for molecules in water, and order 49 of 53 clearly different pairs rightly, but its differences are about as far off as the measured ones are large. Against films' etch rates it's 27 kJ/mol (30%) off for Si, Ge and their compounds, and 44 (54%) too low for metals' oxides. It orders only 24 of 35 clear pairs of films rightly, and wrongly makes nitride faster than silica in dilute HF, and Ge slower than Si in H₂O₂.", "A metal starts with at most four neighbours here, fewer than it has in many solids, and so may react far more easily than its film. Its levels include its uptake of water, which is taken to be fast, so they aren't like for like with a nonmetal's. It can take up only the case's own few waters, which it shares with any second metal, so it may still have too few."], "members": [{"member": "Ga(OH)₂(H₂O)–AsH₂", "ωB97M-V": 76.4, "PBE0-D3(BJ)": 56.9, "r²SCAN-D4": 51.0, "LC-ωPBE-D3(BJ)": 59.6, "ωB97M-V in C-PCM": 80.6}, {"member": "In(OH)₂(H₂O)–AsH₂", "ωB97M-V": 93.6, "PBE0-D3(BJ)": 74.5, "r²SCAN-D4": 70.1, "LC-ωPBE-D3(BJ)": 73.6, "ωB97M-V in C-PCM": 100.2}], "agreement": {"margin": 4.0, "all methods": {"on_each_member's_sign": {"agree": 2, "disagree": 0}, "on_each_pair's_order": {"agree": 1, "disagree": 0}}, "PBE0-D3(BJ) against ωB97M-V": {"on_each_member's_sign": {"agree": 2, "disagree": 0}, "on_each_pair's_order": {"agree": 1, "disagree": 0}, "mean_difference": -19.3, "mean_absolute_difference_as_percent_of_the_mean_size": 22.7, "mean_absolute_difference_in_changes_between_members_as_percent_of_their_mean_size": 2.3}, "r²SCAN-D4 against ωB97M-V": {"on_each_member's_sign": {"agree": 2, "disagree": 0}, "on_each_pair's_order": {"agree": 1, "disagree": 0}, "mean_difference": -24.5, "mean_absolute_difference_as_percent_of_the_mean_size": 28.8, "mean_absolute_difference_in_changes_between_members_as_percent_of_their_mean_size": 11.0}, "LC-ωPBE-D3(BJ) against ωB97M-V": {"on_each_member's_sign": {"agree": 2, "disagree": 0}, "on_each_pair's_order": {"agree": 1, "disagree": 0}, "mean_difference": -18.4, "mean_absolute_difference_as_percent_of_the_mean_size": 21.6, "mean_absolute_difference_in_changes_between_members_as_percent_of_their_mean_size": 18.6}, "ωB97M-V in C-PCM against ωB97M-V": {"on_each_member's_sign": {"agree": 2, "disagree": 0}, "on_each_pair's_order": {"agree": 1, "disagree": 0}, "mean_difference": 5.4, "mean_absolute_difference_as_percent_of_the_mean_size": 6.4, "mean_absolute_difference_in_changes_between_members_as_percent_of_their_mean_size": 14.0}}}, {"quantity": "the free energy of the whole reaction with the neutral reagent, between separate molecules with no explicit water at 25 °C, in kJ/mol", "methods_and_checks": ["Each cluster is a free molecule, whose name gives the bond that breaks after a dash, or as atoms 1 and 2 of its SMILES, and one step's rate isn't a film's etch rate. The functionals' values are def2-TZVPD single points by PySCF 2.15.1, in SMD water unless another continuum is named, on B3LYP-D4's structures, which a learned potential proposed, and with B3LYP-D4's vibrations. Any CCSD(T) is Psi4 1.11's DLPNO, with MP2's correction to the basis limit and ωB97M-V's solvation. The separate reactants are the cluster alone, and the etchant with its waters, each at 1 mol/L but for water, which is pure.", "Against eight measured equilibria, ωB97M-V's net reactions are 28 kJ/mol (109%) too favourable for the four in which HF replaces a borate's OH, and 6 (47%) off on average for the rest."], "members": [{"member": "Ga(OH)₂(H₂O)–AsH₂", "ωB97M-V": -3.9, "PBE0-D3(BJ)": 5.7, "r²SCAN-D4": -3.4, "LC-ωPBE-D3(BJ)": -3.9, "CCSD(T)": -2.5, "ωB97M-V in C-PCM": -4.3}, {"member": "In(OH)₂(H₂O)–AsH₂", "ωB97M-V": 39.3, "PBE0-D3(BJ)": 50.1, "r²SCAN-D4": 41.3, "LC-ωPBE-D3(BJ)": 35.0, "CCSD(T)": 39.5, "ωB97M-V in C-PCM": 41.1}], "agreement": {"margin": 4.0, "all methods": {"on_each_member's_sign": {"agree": 1, "disagree": 1}, "on_each_pair's_order": {"agree": 1, "disagree": 0}}, "PBE0-D3(BJ) against ωB97M-V": {"on_each_member's_sign": {"agree": 1, "disagree": 0, "too_close_to_tell": 1}, "on_each_pair's_order": {"agree": 1, "disagree": 0}, "mean_difference": 10.2, "mean_absolute_difference_as_percent_of_the_mean_size": 47.2, "mean_absolute_difference_in_changes_between_members_as_percent_of_their_mean_size": 2.8}, "r²SCAN-D4 against ωB97M-V": {"on_each_member's_sign": {"agree": 1, "disagree": 0, "too_close_to_tell": 1}, "on_each_pair's_order": {"agree": 1, "disagree": 0}, "mean_difference": 1.25, "mean_absolute_difference_as_percent_of_the_mean_size": 5.8, "mean_absolute_difference_in_changes_between_members_as_percent_of_their_mean_size": 3.5}, "LC-ωPBE-D3(BJ) against ωB97M-V": {"on_each_member's_sign": {"agree": 1, "disagree": 0, "too_close_to_tell": 1}, "on_each_pair's_order": {"agree": 1, "disagree": 0}, "mean_difference": -2.15, "mean_absolute_difference_as_percent_of_the_mean_size": 10.0, "mean_absolute_difference_in_changes_between_members_as_percent_of_their_mean_size": 10.0}, "CCSD(T) against ωB97M-V": {"on_each_member's_sign": {"agree": 1, "disagree": 0, "too_close_to_tell": 1}, "on_each_pair's_order": {"agree": 1, "disagree": 0}, "mean_difference": 0.8, "mean_absolute_difference_as_percent_of_the_mean_size": 3.7, "mean_absolute_difference_in_changes_between_members_as_percent_of_their_mean_size": 2.8}, "ωB97M-V in C-PCM against ωB97M-V": {"on_each_member's_sign": {"agree": 1, "disagree": 0, "too_close_to_tell": 1}, "on_each_pair's_order": {"agree": 1, "disagree": 0}, "mean_difference": 0.7, "mean_absolute_difference_as_percent_of_the_mean_size": 5.1, "mean_absolute_difference_in_changes_between_members_as_percent_of_their_mean_size": 5.1}}}]}